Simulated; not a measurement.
{"formula": "C17H8Br2F4O2", "space_group": "P-1", "property": "refractive index and optical absorption", "method": {"name": "r²SCAN+rVV10 by independent particles, moved to HSE06's gap, without excitons, local fields, phonons or spin–orbit coupling", "program": "dft", "known_error": "In our tests on three crystals of molecules or rare-gas atoms the refractive index was 6 to 9% too high, partly because their relaxed cells are denser than the measured ones."}, "notes": ["Local fields, which are strong in a molecule or a molecular ion, would lower the index most along its bonds, and can halve the birefringence, though they hardly changed a carbonate's.", "The onsets rest on HSE06's gap, which is too narrow in such crystals, and leave out excitons, which lower a real edge and so take back much of that error, or reverse it. In our two tests, that gap lay 0.3 and 0.4 eV above the measured edge of absorption.", "Coordinates of k are in the reciprocal axes of the conventional cell."], "caution": "The crystal's structure or ground state is in some doubt; see the notes after the results.", "values": {"refractive_index_at_long_wavelengths": 1.85, "electronic_permittivity": 3.42, "refractive_index_at_589_nm": 1.93, "refractive_index_at_589_nm_by_polarisation": {"at 23° from a": 1.62, "at 25° from b": 1.91, "at 29° from c": 2.22}, "birefringence_at_long_wavelengths": 0.511, "birefringence_at_589_nm": 0.606, "abbe_number": null, "onset_of_direct_absorption_at_1_per_μm_eV": 2.87, "onset_above_band_gap_eV": 0.39, "onset_of_direct_absorption_at_10_per_μm_eV": 3.57, "direct_absorption_at_589_nm_per_μm": 0, "efficiency_of_an_ideal_solar_cell_0.5_μm_thick_by_direct_absorption_percent": 6.1}, "structure": {"cell": {"a": 3.803, "b": 13.096, "c": 15.131, "alpha": 93.27, "beta": 97.17, "gamma": 93.41}, "sites": [["C", "2i", 0.011, 0.2411, 0.4176], ["C", "2i", 0.0193, 0.7317, 0.6705], ["C", "2i", 0.0873, 0.72, 0.4234], ["C", "2i", 0.0619, 0.1817, 0.601], ["C", "2i", 0.0677, 0.1568, 0.6955], ["C", "2i", 0.103, 0.6929, 0.517], ["C", "2i", 0.1654, 0.1446, 0.444], ["C", "2i", 0.1559, 0.6391, 0.693], ["C", "2i", 0.182, 0.1207, 0.538], ["C", "2i", 0.2373, 0.6002, 0.5402], ["C", "2i", 0.2618, 0.5726, 0.6277], ["C", "2i", 0.3405, 0.9298, 0.0499], ["C", "2i", 0.3515, 0.4362, 0.0569], ["C", "2i", 0.3776, 0.9039, 0.9615], ["C", "2i", 0.4267, 0.5394, 0.0836], ["C", "2i", 0.4223, 0.3973, 0.9742], ["C", "2i", 0.4612, 0.0262, 0.0891], ["H", "2i", 0.0665, 0.2172, 0.279], ["H", "2i", 0.2004, 0.844, 0.2855], ["H", "2i", 0.1724, 0.0825, 0.7066], ["H", "2i", 0.1771, 0.6183, 0.7617], ["H", "2i", 0.224, 0.2163, 0.74], ["H", "2i", 0.299, 0.0495, 0.5548], ["H", "2i", 0.3187, 0.5512, 0.4876], ["H", "2i", 0.3652, 0.5, 0.6453], ["O", "2i", 0.1983, 0.6637, 0.367], ["O", "2i", 0.2804, 0.0852, 0.3902], ["Br", "2i", 0.323, 0.5926, 0.194], ["Br", "2i", 0.3964, 0.0611, 0.2073], ["F", "2i", 0.182, 0.8616, 0.0965], ["F", "2i", 0.2052, 0.3729, 0.1101], ["F", "2i", 0.2517, 0.8118, 0.9256], ["F", "2i", 0.3371, 0.2989, 0.9505]], "relaxed_in": "r²SCAN+rVV10", "starting_structure": "a measured one from the Crystallography Open Database"}, "ground_state": {"method": "r²SCAN+rVV10", "program": "dft", "energy_above_hull_meV_per_atom": 319, "magnetic_order": "none"}, "notes_on_the_results": {"notes": ["Every transition is moved up by 0.83 eV, which makes the least direct gap 2.48 eV, as in HSE06. That is also its band gap.", "The transition across r²SCAN+rVV10's least direct gap, at the zone-boundary point k = (0, 0, 0.5), is forbidden or nearly so: its Kane energy 2|p|²/m is under 0.01 eV. The first transition at that point whose mean Kane energy is 1 eV or more lies 1.27 eV higher.", "Direct absorption that is under 1 per μm, but can still matter in a thick piece, begins at the least direct gap of 2.48 eV.", "Some polarisation reaches 1 per μm at 2.80 eV, and at 3.10 eV all of them do, a spread of 0.30 eV. The first polarisation lies at 40° from c and the last at 18° from b, 55° apart. In between, the strongest absorption falls back to 0.93 per μm, at 2.84 eV.", "Up to 9 eV, the mean ε₂, smoothed by 0.1 eV, has peaks of 2.2 at 3.9 eV, 4.6 at 5.6 eV, 0.86 at 7.6 eV and 0.98 at 8.1 eV.", "The mean index rises by 0.0833 from 656 to 486 nm, for an Abbe number of 11.2, which doesn't count, since the crystal absorbs at or near those wavelengths.", "Sunlight (AM1.5G) offers 6.5 mA/cm² above the band gap of 2.48 eV, of which a film 500 nm thick on a mirror, with no reflection at its front, absorbs 3.1. With only the radiative loss of a perfect absorber with that gap, a film's efficiency would be 6.1%.", "The remaining notes are on the crystal's structure and ground state.", "In our tests on crystals of molecules, so narrow a gap in r²SCAN+rVV10 was typically 25 to 40% narrower than HSE06's, which may itself be too narrow."]}, "run_times": {"this_property": ["HSE06 single point with band energies (66 atoms, 12 k-points, bands at 5 k-points): 70 s on 32 vCPUs (Intel Xeon).", "r²SCAN+rVV10 single point with independent-particle optics (66 atoms, 28 k-points, 14-point k-mesh for the optics, 301 bands, k·p interpolation between the k-points): 96 s on 16 vCPUs (Intel Xeon).", "r²SCAN+rVV10 single point with independent-particle optics (66 atoms, 28 k-points, 1 k-point for the optics, 88 empty bands): 40 s on 16 vCPUs (AMD EPYC).", "Together these used 74 vCPU-minutes."]}}